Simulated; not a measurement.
{"formula": "K3SnSe3", "space_group": "P2_1/c", "property": "refractive index and optical absorption", "method": {"name": "r²SCAN+rVV10 by independent particles, moved to HSE06's gap, without excitons, local fields, phonons or spin–orbit coupling", "program": "dft", "known_error": "In our tests on 54 crystals with direct gaps over 1.2 eV, it missed the refractive index measured below the gap by 3% on average, while Abbe numbers were about a quarter too high, and absorption near the edge was often only half the measured."}, "notes": ["The onsets share the error of HSE06's gap. In our tests on 150 semiconductors to which it gave 1 to 4 eV, HSE06 missed the measured gap by 0.3 eV on average, and was up to about 1 eV too narrow in ionic ones.", "Coordinates of k are in the reciprocal axes of the conventional cell.", "The remaining notes are on the crystal's structure and ground state.", "The gap in r²SCAN+rVV10 is typically 20 to 30% too narrow, by our tests."], "caution": "The crystal's structure or ground state is in some doubt; see the notes after the results.", "values": {"refractive_index_at_long_wavelengths": 2.14, "electronic_permittivity": 4.56, "refractive_index_at_589_nm": 2.32, "refractive_index_at_589_nm_by_polarisation": {"along b": 2.3, "at 10° from c": 2.3, "at 36° from a": 2.35}, "birefringence_at_long_wavelengths": 0.056, "birefringence_at_589_nm": 0.052, "abbe_number": null, "onset_of_direct_absorption_at_1_per_μm_eV": 2.59, "onset_above_band_gap_eV": 0.01, "onset_of_direct_absorption_at_10_per_μm_eV": 2.78, "direct_absorption_at_589_nm_per_μm": 0, "efficiency_of_an_ideal_solar_cell_0.5_μm_thick_by_direct_absorption_percent": 10.6}, "structure": {"cell": {"a": 9.016, "b": 12.736, "c": 8.868, "beta": 115.48}, "sites": [["K", "4e", -0.0001, 0.1632, 0.0144], ["K", "4e", 0.2267, 0.5692, 0.2112], ["K", "4e", 0.4376, 0.2112, 0.8138], ["Sn", "4e", 0.3402, 0.5078, 0.8705], ["Se", "4e", 0.1699, 0.1296, 0.4312], ["Se", "4e", 0.2426, 0.6928, 0.8781], ["Se", "4e", 0.3457, 0.0301, 0.0933]], "relaxed_in": "r²SCAN+rVV10", "starting_structure": "a calculated one from the Materials Project"}, "ground_state": {"method": "r²SCAN+rVV10", "program": "dft", "energy_above_hull_meV_per_atom": 0, "magnetic_order": "none"}, "notes_on_the_results": {"notes": ["Every transition is moved up by 0.47 eV, which makes the least direct gap 2.59 eV, as in HSE06. That is also its band gap, to within 0.02 eV.", "The transition across r²SCAN+rVV10's least direct gap, at the zone-boundary point k = (0.5, 0, 0), is allowed: its Kane energy 2|p|²/m is 1.57 eV, as a mean over polarisations.", "Some polarisation reaches 1 per μm at 2.59 eV, and at 3.14 eV all of them do, a spread of 0.55 eV. The first polarisation lies at 48° from a and the last at 24° from c, 88° apart.", "Up to 10 eV, the mean ε₂, smoothed by 0.1 eV, has peaks of 2.6 at 3.0 eV, 7.1 at 5.3 eV and 7.2 at 6.6 eV.", "The mean index rises by 0.2919 from 656 to 486 nm, for an Abbe number of 4.5, which doesn't count, since the crystal absorbs at or near those wavelengths.", "Sunlight (AM1.5G) offers 5.3 mA/cm² above the band gap of 2.58 eV, of which a film 500 nm thick on a mirror, with no reflection at its front, absorbs 5.1. With only the radiative loss of a perfect absorber with that gap, a film's efficiency would be 10.6%.", "The remaining notes are on the crystal's structure and ground state.", "Learned potentials relaxed some other structures of this formula and put them higher, and DFT didn't calculate them, so one may still be lower."]}, "run_times": {"this_property": ["HSE06 single point with band energies (28 atoms, 6 k-points, bands at 8 k-points): 38 s on 32 vCPUs (AMD EPYC).", "r²SCAN+rVV10 single point with independent-particle optics (28 atoms, 24 k-points, 336 bands, k·p interpolation between the k-points): 67 s on 16 vCPUs (AMD EPYC).", "r²SCAN+rVV10 single point with independent-particle optics (28 atoms, 24 k-points, 1 k-point for the optics, 55 empty bands): 63 s on 16 vCPUs (AMD EPYC).", "Together these used 55 vCPU-minutes."]}}